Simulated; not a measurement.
{"formula": "CoMnS2", "space_group": "P-4m2", "property": "phonon spectrum", "method": {"name": "harmonic phonons by finite displacements in r²SCAN+rVV10", "program": "Our DFT code for the forces and phonopy 4.13 for the interpolation, with our own scripts for the force constants and sums", "known_error": "In our tests of r²SCAN, 11 of 136 crystals with a measured structure had an imaginary mode, and in 7 crystals whose lowest mode was at 20i to 73i cm⁻¹, VASP's lay within 9 cm⁻¹ of it."}, "notes": ["The force constants are from frozen waves at 6 distinct wavevectors, on a superlattice that is at least 7 Å across. The softest waves were calculated again with more k-points.", "The electrons are smeared by 0.15 eV, which weakens any anomaly that comes from the Fermi surface.", "The zone's boundary is listed only where a wave doubles the cell.", "The forces are those of its calculated ferrimagnetic order at 0 K.", "The k-points can move a metal's low modes far: in our tests a denser mesh raised one by half in one metal, and made a large imaginary one real in another.", "The dispersion's lines are in the reciprocal axes of the conventional cell, and run from Γ up to the wave that doubles the primitive cell. A point with * is interpolated, which is least sure for the lowest branches, and can make a real mode imaginary. On a superlattice under 10 Å across, a low mode with * can be off by half or more, as one was in our test of HfVGe.", "A negative frequency is an imaginary one.", "The remaining notes are on the crystal's structure and ground state.", "Without a U, r²SCAN+rVV10 can turn an insulating sulfide or selenide with moments into a metal, as r²SCAN did GaV₄S₈ in our tests, though most such metals had no gap in HSE06 either.", "r²SCAN+rVV10 can give a metal moments that are too large, or that the real one lacks, and can choose the wrong order."], "caution": "Some of these results are doubtful; see the notes after them.", "structure": {"cell": {"a": 3.972, "c": 4.786}, "sites": [["Co", "1a", 0, 0, 0], ["Mn", "1b", 0.5, 0.5, 0], ["S", "2g", 0, 0.5, 0.2565]], "relaxed_in": "r²SCAN+rVV10", "starting_structure": "a calculated one from the Alexandria database"}, "values": {"has_imaginary_modes": true, "most_imaginary_frequency_cm-1": -29, "most_imaginary_at": "M", "highest_frequency_cm-1": 331, "optical_frequencies_at_gamma_cm-1": [128, 162, 162, 252, 252, 281, 313, 327, 327], "frequencies_at_zone_boundary_cm-1": {"M": [-29, 94, 157, 157, 171, 171, 244, 261, 292, 309, 323, 323], "Z": [46, 46, 57, 134, 159, 159, 246, 246, 263, 327, 327, 331], "A": [49, 108, 156, 156, 172, 172, 247, 256, 277, 319, 319, 319], "R": [57, 69, 111, 118, 152, 178, 204, 259, 274, 306, 323, 327], "X": [72, 86, 99, 120, 138, 178, 207, 253, 255, 318, 324, 326]}, "dispersion_cm-1": {"(ζ, 0, 0)": {"ζ = 0": [0, 0, 0, 128, 162, 162, 252, 252, 281, 313, 327, 327], "ζ = 1/24*": [-15, 11, 23, 129, 162, 163, 250, 252, 281, 313, 327, 327], "ζ = 1/8*": [12, 33, 47, 133, 159, 169, 237, 252, 279, 313, 327, 327], "ζ = 1/4*": [46, 65, 72, 148, 150, 184, 199, 253, 272, 315, 326, 326], "ζ = 3/8*": [66, 83, 91, 132, 156, 169, 200, 253, 261, 317, 324, 326], "ζ = 1/2": [72, 86, 99, 120, 138, 178, 207, 253, 255, 318, 324, 326]}, "(ζ, ζ, 0)": {"ζ = 0": [0, 0, 0, 128, 162, 162, 252, 252, 281, 313, 327, 327], "ζ = 1/8*": [-19, 42, 76, 135, 165, 167, 239, 241, 277, 313, 325, 328], "ζ = 1/4*": [44, 48, 138, 143, 166, 176, 226, 232, 270, 314, 320, 330], "ζ = 3/8*": [15, 78, 150, 159, 168, 177, 236, 249, 279, 311, 321, 328], "ζ = 1/2": [-29, 94, 157, 157, 171, 171, 244, 261, 292, 309, 323, 323]}, "(0, 0, ζ)": {"ζ = 0": [0, 0, 0, 128, 162, 162, 252, 252, 281, 313, 327, 327], "ζ = 1/8*": [17, 17, 22, 129, 162, 162, 251, 251, 277, 317, 327, 327], "ζ = 1/4*": [32, 32, 40, 131, 161, 161, 249, 249, 270, 324, 327, 327], "ζ = 3/8*": [43, 43, 53, 133, 160, 160, 247, 247, 265, 327, 327, 329], "ζ = 1/2": [46, 46, 57, 134, 159, 159, 246, 246, 263, 327, 327, 331]}}, "density_of_states": {"bin_width_cm-1": 20, "percent_of_modes": [0, 2, 7, 6, 3, 2, 4, 10, 10, 5, 4, 3, 9, 8, 0, 9, 16], "percent_imaginary": 0.3}, "mean_frequency_cm-1": null, "zero_point_energy_meV_per_atom": null, "vibrational_entropy_J_per_K_mol_atoms": null, "isochoric_heat_capacity_J_per_K_mol_atoms": null}, "ground_state": {"method": "r²SCAN+rVV10", "program": "our DFT code", "energy_above_hull_meV_per_atom": 160, "magnetic_order": "ferrimagnetic"}, "notes_on_the_results": {"notes": ["There are imaginary modes at 1 of the 6 wavevectors that were calculated. The lowest calculated mode is 29i cm⁻¹ at M. It has 73% of its kinetic energy on Mn and 27% on S. Mn moves furthest. So in r²SCAN the crystal would distort at 0 K, but that functional can invent such a mode in a magnetic metal. In our test it gave a stable ferromagnet (hcp Co) a mode of about 250i cm⁻¹ in two codes, where PBEsol has a real one at 266 cm⁻¹.", "The sums over the modes don't count as values, since they need every mode to be real. With every imaginary mode, which is 0.3% of all, taken as a real one of the same size, the sums over the zone give a mean frequency of 201 cm⁻¹, a zero-point energy of 37.3 meV per atom, and at 298 K an entropy of 31.0 and a heat capacity of 22.8 J/(K·mol of atoms). The lowest gap in the spectrum runs from 292 to 306 cm⁻¹.", "It's calculated as a metal, without LO–TO splitting, so if the real crystal has a gap, the top of each band of modes may be too low.", "The remaining notes are on the crystal's structure and ground state.", "The crystal's relaxation moved far from the starting structure.", "Learned potentials relaxed some other structures of this formula and put them higher, and DFT didn't calculate them, so one may still be lower."]}, "run_times": {"this_property": ["Our DFT code, r²SCAN+rVV10 single point (4 atoms, 2,000 k-points, spin-polarised): 48 s on 4 vCPUs (AMD EPYC).", "Our DFT code, r²SCAN+rVV10 single point, 26 runs (spin-polarised): from 24 s (4 atoms, 3,920 k-points) to 2.3 min (8 atoms, 1,960 k-points) on 16 vCPUs, summing to 32 min.", "phonopy, phonon spectrum and thermal properties from given force constants (4 atoms): 1 s on 4 vCPUs (AMD EPYC).", "phonopy, phonon density of states from given force constants (4 atoms): 1 s on 4 vCPUs (AMD EPYC).", "phonopy, phonon dispersion from given force constants (4 atoms): 1 s on 4 vCPUs (AMD EPYC).", "Together these used 8.5 vCPU-hours."]}}